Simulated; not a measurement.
{"formula": "ZnSnO3", "space_group": "R-3c", "property": "dielectric response", "method": {"name": "r²SCAN perturbation theory, at 0 K", "program": "dft", "known_error": "In our tests against measurements, in r²SCAN, electronic permittivities of main-group and closed-shell compounds were typically 4% too high (65 crystals)."}, "notes": ["The indices and the reflectance, at normal incidence, hold well below the gap and above the vibrations, and the polarisability is by Clausius and Mossotti's relation. A single permittivity is a mean over directions, and the single index and the reflectance follow from the mean electronic permittivity. The principal indices are listed lowest first, and the birefringence is their spread.", "Tensors have x along a and y in the plane of a and b, and a Born tensor is that of the atom at its site's listed position, with a row for each direction of the field.", "The listed frequencies are harmonic, at Γ and transverse, with each degenerate set given once, and a negative one is imaginary. Stability away from Γ wasn't calculated.", "The values leave out spin–orbit coupling.", "The remaining notes are on the crystal's structure and ground state.", "The gap of an oxide of Zn, Cd, In or tetravalent Sn in r²SCAN is often half the real one."], "caution": "The crystal's structure or ground state is in some doubt; see the notes after the results.", "values": {"static_permittivity": null, "electronic_permittivity": 4.32, "ionic_permittivity": null, "refractive_index": 2.08, "principal_refractive_indices": [2.044, 2.094, 2.094], "birefringence": 0.05, "reflectance_below_the_gap": 0.123, "electronic_polarisability_Å3_per_formula_unit": 7.15, "static_permittivity_tensor": null, "electronic_permittivity_tensor": [[4.38, 0, 0], [0, 4.38, 0], [0, 0, 4.18]], "born_charges_e": [{"site": "Zn", "mean": 2.22, "tensor": [[2.37, 0, 0], [0, 2.37, 0], [0, 0, 1.91]]}, {"site": "Sn", "mean": 4.28, "tensor": [[4.28, -0.14, 0], [0.14, 4.28, 0], [0, 0, 4.29]]}, {"site": "O", "mean": -2.16, "tensor": [[-2.08, 0, 0], [0, -2.35, -0.59], [0, -0.56, -2.07]]}], "infrared_active_frequencies_cm-1": [-78, 134, 201, 209, 274, 494, 592, 657], "permittivity_that_each_adds": null, "other_optical_frequencies_cm-1": [-8, 162, 258, 269, 363, 511, 533, 567, 576, 703], "highest_polar_longitudinal_frequency_cm-1": 710}, "structure": {"cell": {"a": 5.306, "c": 14.04}, "sites": [["Zn", "6a", 0, 0, 0.25], ["Sn", "6b", 0, 0, 0], ["O", "18e", 0.3611, 0, 0.25]], "relaxed_in": "r²SCAN", "starting_structure": "a calculated one from the Open Quantum Materials Database"}, "ground_state": {"method": "r²SCAN", "program": "dft", "energy_above_hull_meV_per_atom": 50, "magnetic_order": "none"}, "notes_on_the_results": {"notes": ["The static permittivity is too unsure to count as a result. A vibration at Γ is imaginary, at 78i cm⁻¹, so in r²SCAN the crystal would distort, unless zero-point motion or heat holds it. The ions' response holds only at a minimum. Moving the atoms along the vibration at 78i cm⁻¹ would lower the space group to R3c. From the electrons and the real vibrations alone, the static permittivity would be 14.0 in the plane of a and b and 11.3 along c, with a mean of 13.1. That leaves out a polar vibration that came out imaginary or at zero, so a real crystal's value may be far higher for a field along that vibration's dipole.", "The lowest optical vibration's kinetic energy is 60% Zn and 35% O, and the highest one's 100% O.", "The structure's symmetry forbids piezoelectricity.", "The remaining notes are on the crystal's structure and ground state.", "Another structure of this formula, one from the Materials Project in space group R3c, lies 18 meV per atom below the crystal."]}, "run_times": {"this_property": ["r²SCAN DFPT Γ-point phonons, permittivity and Born charges with their ground state (10 atoms, 5×5×5 k-mesh, further k-points of its own for the field's response): 22 s on 16 vCPUs (AMD EPYC)."]}}